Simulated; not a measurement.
{"formula": "Sr3Ni4Zn2", "space_group": "C2/m", "property": "optical response and colour of a metal", "method": {"name": "r²SCAN", "program": "dft", "known_error": "In our tests on 21 metals, its reflectance near 633 nm missed the measured one by 4 percentage points in the median, but by 19 to 28 in copper, TiN and AuAl₂, and in an earlier test by 38 in VN."}, "notes": ["The spectrum is that of independent particles, without local fields or spin–orbit coupling. The free electrons' damping isn't calculated, but taken as 0.1 eV. The transitions between bands are smeared by 0.1 eV, and their lifetimes, which would smooth peaks and dips, are left out.", "A reflectance is a flat surface's at normal incidence, and the colour is that of its mirror reflection in daylight. They and ε are means over polarisations. The film is free-standing and has that mean ε, and the sunlight is AM1.5G. The sphere is far smaller than the wavelength, and a value for a range is a mean over photon energy.", "The lowest plasmon is taken as the first energy at which ε₁ rises through zero with an ε₂ under 2, or under 5 if that zero is sharp. The strongest peak of energy loss can lie far higher."], "values": {"unscreened_plasma_energy_of_free_electrons_eV": 3.6, "least_unscreened_plasma_energy_over_polarisations_eV": 2.59, "polarisation_of_plasmon_and_onset": "in the direction in which the crystal conducts best", "lowest_plasmon_eV": 6.2, "interband_onset_eV": null, "reflectance_percent": {"450 nm": 52, "550 nm": 54, "633 nm": 54, "650 nm": 54}, "permittivity_at_633_nm": {"ε1": -3.9, "ε2": 14}, "interband_ε2": {"0.5 eV": 58, "0.75 eV": 33, "1 eV": 26, "1.25 eV": 21, "1.5 eV": 17, "2 eV": 14, "3 eV": 8.2, "5 eV": 2.5}, "plasmonic_quality_−ε1/ε2_at_633_nm": 0.28, "colour_CIELAB": {"L*": 78, "a*": 0, "b*": 2, "C*": 2}, "sunlight_absorbed_by_an_opaque_piece_percent": 42, "daylight_through_a_10_nm_film_percent": 34, "width_of_hyperbolic_range_eV": 0.0, "absorption_of_a_small_sphere_in_water_um2_per_um3": {"400 to 700 nm": 22, "700 to 1350 nm": 6.4}, "mean_interband_ε2_from_800_to_2500_nm": 28}, "structure": {"cell": {"a": 10.774, "b": 4.201, "c": 8.376, "beta": 103}, "sites": [["Sr", "2a", 0, 0, 0], ["Sr", "4i", 0.3783, 0, 0.6197], ["Ni", "4i", 0.0932, 0, 0.6477], ["Ni", "4i", 0.2467, 0, 0.9176], ["Zn", "4i", 0.3225, 0, 0.2152]], "relaxed_in": "r²SCAN", "starting_structure": "a calculated one from the Alexandria database"}, "ground_state": {"method": "r²SCAN", "program": "dft", "energy_above_hull_meV_per_atom": 33, "magnetic_order": "none"}, "notes_on_the_results": {"notes": ["The free electrons' plasma energy is 3.60 eV (4.7 along b, 3.1 at 40° from c and 2.6 at 27° from a). The plasmon is given for light polarised in the direction in which the crystal conducts best. With the transitions between bands, the lowest plasmon lies at 6.20 eV, where that polarisation's ε₁ rises through zero and ε₂, with the free electrons' part, is 1.8.", "For light polarised in the direction in which the crystal conducts best, the ε₂ of the transitions between bands is already over 1 at 0.3 eV, the lowest energy that is looked at, so no onset is given. A clear window, in which it stays under 1 just above the plasmon, is looked for only where the plasmon lies under 5 eV.", "At 633 nm, by axis, ε is −8.1 + 14i along b, −7.6 + 18i at 37° from c and 3.9 + 11i at 24° from a. Depending on the polarisation, the reflectance runs from 39 to 62%, a contrast of 23 points.", "Between 0.5 and 5 eV, a small sphere of it in water absorbs with its most prominent peak at 4.78 eV, where its cross-section for each volume is 154 μm² per μm³ and ε is −2.7 + 2.0i for the polarisation that absorbs most. The sphere's plasmon needs ε₁ near −3.5 and a small ε₂.", "From 5.00 eV to 8 eV, the highest that is looked at, ε₁ is negative for one polarisation and positive for another, and that is the widest of several such stretches. But to count as hyperbolic it has to be larger in size than ε₂ in both, and no such range is 0.05 eV wide. Within that stretch it comes nearest at 7.07 eV, where ε is −0.78 + 3.3i at 19° from a and 0.60 + 2.5i along b."]}, "run_times": {"this_property": ["r²SCAN single point with independent-particle optics (9 atoms, 384 k-points, 153 bands, k·p interpolation between the k-points): 74 s on 16 vCPUs (Intel Xeon)."]}}